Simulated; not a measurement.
{"formula": "LaAgTe2", "space_group": "P2/m", "property": "band gap", "method": {"name": "HSE06, without phonons or spin–orbit coupling, but for the values that name the coupling", "program": "dft", "known_error": "In our tests on 80 compounds of Cu or Ag, HSE06 missed the measured gap by 0.35 eV on average, and was usually too narrow."}, "notes": ["The change that spin–orbit coupling makes to the gap is from HSE06 made self-consistent with it.", "Coordinates of k are in the reciprocal axes of the conventional cell."], "values": {"band_gap_eV": 1.44, "gap_type": "indirect", "valence_top_at": "Γ", "conduction_bottom_at": "zone-boundary point k = (0.5, 0.5, −0.5)", "least_direct_gap_eV": 1.82, "least_direct_gap_at": "zone-boundary point k = (0.5, 0.5, −0.5)", "band_gap_with_spin_orbit_eV": 1.19, "least_direct_gap_with_spin_orbit_eV": 1.64}, "structure": {"cell": {"a": 7.242, "b": 4.625, "c": 7.984, "beta": 91.77}, "sites": [["Ag", "2m", 0.3612, 0, 0.3456], ["La", "1a", 0, 0, 0], ["La", "1f", 0, 0.5, 0.5], ["Te", "2m", 0.2483, 0, 0.6791], ["Te", "2n", 0.2538, 0.5, 0.1674]], "relaxed_in": "r²SCAN+rVV10", "starting_structure": "a calculated one, made by putting other elements into a structure from the Materials Project or the Crystallography Open Database and relaxing it with the learned potential PET-OMat"}, "ground_state": {"method": "r²SCAN+rVV10", "program": "dft", "energy_above_hull_meV_per_atom": 68, "band_gap_eV": 1.22, "band_gap_with_spin_orbit_eV": 1.02, "magnetic_order": "none"}, "notes_on_the_results": {"notes": ["The remaining notes are on the crystal's structure and ground state.", "Another structure of this formula, one from Alexandria in space group P2_1/c, lies 62 meV per atom below the crystal."]}, "run_times": {"this_property": ["HSE06 single point with band energies, 2 runs (8 atoms, bands at 1 k-point): 13 s (18 k-points) and 19 s (64 k-points) on 16 vCPUs (AMD EPYC).", "HSE06+SOC single point with band energies (8 atoms, 18 k-points, bands at 1 k-point): 67 s on 16 vCPUs (AMD EPYC).", "Together these used 26 vCPU-minutes."]}}